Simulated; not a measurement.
{"formula": "GaN", "space_group": "P6_3mc", "property": "a dopant's or impurity's charge states, levels and formation energy", "of": {"defect": "interstitial Pt"}, "series": ["Guests between the atoms in GaN (P6_3mc)", "Pt between the atoms in different crystals"], "results": {"r²SCAN": {"method": {"name": "r²SCAN supercell at one k-point, searched from several starting structures in PBEsol, with more supplied afterwards, corrected for its size, and set against HSE06's band edges, with the energies of the states that are stable or nearly so from a larger supercell of 140 atoms", "program": "VASP 6.6.1 for the supercells and the alignment of the band edges, and our DFT code for the host's permittivities, gap in HSE06 and competing phases, with our own scripts for the search, the relaxations and the size correction", "known_error": "As it's run here, against 10 measured levels of interstitials (all in Si or Ge), this method was 0.08 eV off on average, or 7% of the gap (18% at worst), where guessing mid-gap is 27% off. Any that it didn't find in the gap (2) count as at its edge. That passed our mark. As it's run here, against 33 measured levels of 4d and 5d metals on a site (21 in Si or Ge), this method was 0.18 eV off on average, or 14% of the gap (35% at worst), and mostly too high, where guessing mid-gap is 26% off. Any that it didn't find in the gap (5) count as at its edge. That passed our mark. The tests of the method as it's run here weren't blind: the calculation, and our rules for which values count, were refined after results on those cases had been seen, though nothing was fitted to them. Formation energies were checked only for 8 interstitial 3d metals in Si, and were 0.43 eV (16%) from measured ones on average, and mostly too low.", "formation_energies": "They are VASP's, all lowered by 0.17 eV, which is our DFT code's difference from it on single points at a charge of 0, each with its own elements. That is because VASP's PAW files here are lighter."}, "values": {"host_band_gap_in_HSE06_eV": 3.21, "stable_charges": [4, 2, 1, 0], "further_charges_may_be_stable": true, "transition_levels": [{"charges": "+4/+2", "above_valence_band_eV": 0.06, "below_conduction_band_eV": 3.15}, {"charges": "+2/+1", "above_valence_band_eV": 0.77, "below_conduction_band_eV": 2.45}, {"charges": "+1/0", "above_valence_band_eV": 1.21, "below_conduction_band_eV": 2.0}], "formation_energy_with_fermi_level_at_valence_band_top_eV": {"+4": 5.95, "+3": 6.18, "+2": 6.07, "+1": 6.84, "0": 8.05}, "formation_energy_with_fermi_level_in_mid_gap_eV": 8.05, "growth_for_these_energies": {"favours_the_defect": "most", "chemical_potentials_from_elements_at_0_K_eV": {"Pt": -1.36}, "in_equilibrium_with": ["N₂ gas at 1000 K and 1 bar", "solid PtGa₂ from the Materials Project"]}, "unpaired_electrons": {"+4": 0, "+2": 0, "+1": 1, "0": 0}, "capture_of_a_carrier": {"charge_before": 1, "captures": "electron", "zero_phonon_line_eV": 2.0, "relaxation_energy_eV": 0.9, "mean_phonon_energy_meV": 49, "huang_rhys_factor": null, "classical_barrier_to_nonradiative_capture_eV": 0.33, "emission_peak_if_radiative_eV": 1.1, "emission_width_at_300_K_eV": 0.58}}, "bader_charges": {"method": "Bader's partition of r²SCAN's density in our DFT code, on VASP's structures and spins, in units of e. They are usually much smaller than formal charges.", "by_the_cell's_charge": {"+4": {"guest": 0.8, "nearest_neighbours": [{"element": "Ga", "count": 3, "mean_charge": 1.67, "in_the_perfect_crystal": 1.67}, {"element": "N", "count": 6, "mean_charge": -1.47, "in_the_perfect_crystal": -1.67}]}, "+2": {"guest": 0.18, "nearest_neighbours": [{"element": "N", "count": 3, "mean_charge": -1.39, "in_the_perfect_crystal": -1.67}]}, "+1": {"guest": -0.12, "nearest_neighbours": [{"element": "Ga", "count": 2, "mean_charge": 1.53, "in_the_perfect_crystal": 1.67}, {"element": "N", "count": 2, "mean_charge": -1.39, "in_the_perfect_crystal": -1.67}]}, "0": {"guest": -0.29, "nearest_neighbours": [{"element": "Ga", "count": 3, "mean_charge": 1.57, "in_the_perfect_crystal": 1.67}, {"element": "N", "count": 2, "mean_charge": -1.51, "in_the_perfect_crystal": -1.67}]}}}, "second_code": {"method": "Our DFT code repeated the stable states in r²SCAN as single points on VASP's structures and spins, with its own PAW files and its own energies of the elements. It then searched each for a lower electronic state, with the spin free and the atoms held. The structures, the band edges, any change in a larger supercell and any hydrogen-like estimate are taken from the first calculation, so those aren't checked.", "levels_above_valence_band": {"(+4/+2)": {"VASP_eV": 0.06, "dft_eV": 0.08, "difference_as_percent_of_the_gap": 0.6}, "(+2/+1)": {"VASP_eV": 0.77, "dft_eV": 0.79, "difference_as_percent_of_the_gap": 0.8}, "(+1/0)": {"VASP_eV": 1.21, "dft_eV": 1.21, "difference_as_percent_of_the_gap": -0.2}}, "formation_energy_from_the_elements_in_mid_gap": {"VASP_eV": 6.86, "dft_eV": 6.69, "difference_as_percent": -2.5}, "search_by_charge": {"+4": "It found no state more than 0.05 eV lower.", "+2": "It found no state more than 0.05 eV lower.", "+1": "It found no state more than 0.05 eV lower.", "0": "It found no state more than 0.05 eV lower."}}, "g0w0": {"method": "Our DFT code ran G₀W₀ from r²SCAN, without spin–orbit coupling, on the host's own cell, with a k-mesh of 5×5×3, and on the defect's closed shells, with the supercell's 72 sites and one k-point. A closed shell's quasiparticle gives the level with the atoms held, and our own code corrects that for the cell's size, taking its charge as a point. VASP's energy of the relaxation that follows is added where an electron leaves, and subtracted where one arrives. A level that takes several electrons at once is the mean of its steps. These levels weren't converged in the cell's size or checked against measurements, and a d or f level can depend strongly on the functional from which G₀W₀ starts.", "host's_gap_eV": 3.54, "levels": {"(+2/+1)": {"r²SCAN's_level_as_percent_of_HSE06's_gap": 24, "G₀W₀'s_level_above_its_valence_band_eV": 0.79, "as_percent_of_its_gap": 22, "steps": [{"from_charge": 2, "to_charge": 1, "G₀W₀'s_level_with_the_atoms_held_eV": 1.5, "r²SCAN's_relaxation_energy_eV": 0.67, "change_in_a_larger_supercell_eV": -0.04}]}, "(+1/0)": {"r²SCAN's_level_as_percent_of_HSE06's_gap": 38, "G₀W₀'s_level_above_its_valence_band_eV": 1.28, "as_percent_of_its_gap": 36, "steps": [{"from_charge": 0, "to_charge": 1, "G₀W₀'s_level_with_the_atoms_held_eV": 0.88, "r²SCAN's_relaxation_energy_eV": 0.55, "change_in_a_larger_supercell_eV": -0.14}]}}}}, "HSE06": {"method": {"name": "HSE06 supercell at one k-point, with the atoms relaxed from where r²SCAN left them after a search in PBEsol, and from the structures that were supplied afterwards, and corrected for its size, with r²SCAN's changes of energy in a larger supercell of 140 atoms", "program": "Our DFT code, after the semilocal runs in VASP 6.6.1, with our own scripts for the search, the relaxations and the size correction", "known_error": "As it's run here, against 9 measured levels of interstitials (all in Si or Ge), this method was 0.13 eV off on average, or 12% of the gap (28% at worst), where guessing mid-gap is 26% off. Any that it didn't find in the gap (2) count as at its edge. That missed our pass mark, since it lacked over a fifth of the levels. It gave no value for 1 more. As it's run here, against 33 measured levels of 4d and 5d metals on a site (21 in Si or Ge), this method was 0.12 eV off on average, or 10% of the gap (32% at worst), and mostly too high, where guessing mid-gap is 26% off. Any that it didn't find in the gap (6) count as at its edge. That passed our mark. The tests of the method as it's run here weren't blind: the calculation, and our rules for which values count, were refined after results on those cases had been seen, though nothing was fitted to them."}, "values": {"host_band_gap_eV": 3.21, "stable_charges": [4, 2, 1, 0], "further_charges_may_be_stable": true, "transition_levels": [{"charges": "+4/+2", "above_valence_band_eV": 0.06, "below_conduction_band_eV": 3.15}, {"charges": "+2/+1", "above_valence_band_eV": 0.69, "below_conduction_band_eV": 2.52}, {"charges": "+1/0", "above_valence_band_eV": 1.15, "below_conduction_band_eV": 2.06}], "capture_of_a_carrier": {"charge_before": 1, "captures": "electron", "zero_phonon_line_eV": 2.06, "relaxation_energy_eV": 1.02, "mean_phonon_energy_meV": 53, "huang_rhys_factor": null, "classical_barrier_to_nonradiative_capture_eV": 0.27, "emission_peak_if_radiative_eV": 1.05, "emission_width_at_300_K_eV": 0.62}}}, "DD-RSH-CAM": {"method": {"name": "DD-RSH-CAM supercell at one k-point, with the atoms relaxed from where r²SCAN left them after a search in PBEsol, and from the structures that were supplied afterwards, and corrected for its size, with r²SCAN's changes of energy in a larger supercell of 140 atoms", "program": "Our DFT code, after the semilocal runs in VASP 6.6.1, with our own scripts for the search, the relaxations and the size correction", "known_error": "As it's run here, against 9 measured levels of interstitials (all in Si or Ge), this method was 0.23 eV off on average, or 20% of the gap (54% at worst), and mostly too high, where guessing mid-gap is 26% off. Any that it didn't find in the gap (2) count as at its edge. That missed our pass mark, since it lacked over a fifth of the levels. It gave no value for 1 more. As it's run here, against 31 measured levels of 4d and 5d metals on a site (21 in Si or Ge), this method was 0.17 eV off on average, or 13% of the gap (32% at worst), and mostly too high, where guessing mid-gap is 25% off. Any that it didn't find in the gap (6) count as at its edge. That passed our mark. It gave no value for 2 more. The tests of the method as it's run here weren't blind: the calculation, and our rules for which values count, were refined after results on those cases had been seen, though nothing was fitted to them."}, "values": {"host_band_gap_eV": 3.63, "stable_charges": [4, 2, 1, 0], "further_charges_may_be_stable": true, "transition_levels": [{"charges": "+4/+2", "above_valence_band_eV": 0.48, "below_conduction_band_eV": 3.16}, {"charges": "+2/+1", "above_valence_band_eV": 0.92, "below_conduction_band_eV": 2.71}, {"charges": "+1/0", "above_valence_band_eV": 1.54, "below_conduction_band_eV": 2.09}], "capture_of_a_carrier": {"charge_before": 1, "captures": "electron", "zero_phonon_line_eV": 2.09, "relaxation_energy_eV": 1.03, "mean_phonon_energy_meV": 53, "huang_rhys_factor": null, "classical_barrier_to_nonradiative_capture_eV": 0.27, "emission_peak_if_radiative_eV": 1.06, "emission_width_at_300_K_eV": 0.63}}}}, "agreement": "The functionals r²SCAN, HSE06 and DD-RSH-CAM agree that this defect can turn positive (a donor level), and that it is stable at a charge of +4, +2, +1 and 0. A level counts here however deep it is, and needn't dope the crystal. Further charges may be stable in each. Of the levels that can be compared, (+4/+2) differs most: r²SCAN, HSE06 and DD-RSH-CAM put it 2%, 2% and 13% of the way up their gaps, and differ by 11% of the gap. These results aren't independent: they share the structures that were supplied, the hybrids otherwise start from r²SCAN's structures and spins, or from each other's, and try no other charge, and r²SCAN takes HSE06's band edges.", "formation_energy_from_the_elements_in_mid_gap": {"about": "The guest comes from its element at 0 K, and any atom that it replaces returns to its own, so no compound limits their chemical potentials. The Fermi level is in the middle of HSE06's gap, and each method has its own lowest charge there. The elements have r²SCAN's structures and magnetic orders in each method, but for weak moments and moves worth under 0.05 eV, and any change that r²SCAN found in a larger supercell is added in each. Unless it's noted otherwise, the r²SCAN and rev-vdW-DF2 values are VASP's, shifted by our DFT code's difference from it on single points in r²SCAN. The HSE06 value comes from the same code and supercells as its levels, with no dispersion forces. The rev-vdW-DF2 value comes from single points in VASP on r²SCAN's structures and spins, at each charge within 0.5 eV of the lowest in r²SCAN. HSE06's and rev-vdW-DF2's formation energies haven't been checked against measurements. HSE06's value rests on elemental Pt, and a hybrid is poorly suited to a metal with partly filled d bands.", "r²SCAN": {"program": "VASP, shifted towards our DFT code", "charge": 0, "energy_eV": 6.69}, "HSE06": {"program": "our DFT code", "charge": 0, "energy_eV": 6.62, "by_charge_with_fermi_level_at_valence_band_top_eV": {"+4": 4.65, "+2": 4.77, "+1": 5.47, "0": 6.62}}, "rev-vdW-DF2": {"program": "VASP, shifted towards our DFT code", "charge": 0, "energy_eV": 6.68}, "agreement": {"on_the_sign": "they agree", "spread_eV": 0.07, "spread_as_percent_of_the_mean_size": 1}}, "explaining_quantities": {"about": "These are for the first supercell, and the charges that came out stable, except those whose energy is only an estimate. Each functional relaxes from the last one's structure, and stops once it's predicted to gain under 8 meV more (16 in r²SCAN, after its first step), so distances may be a few hundredths of an Å off its own minimum, or still the last one's. One k-point can split bonds that should be equal, by as much as 6% for a soft centre in a narrow gap, and so a splitting of that size doesn't show a real distortion. A guest's move off its site may be false too. Orbitals are Kohn–Sham ones at the supercell's one k-point, which misses the band edges, and count from that functional's own valence-band top with no correction for the cell's charge, so they aren't transition levels. The nearest atoms needn't all be bonded.", "host_band_edges_on_r²SCAN's_structure_with_the_mean_potentials_aligned": {"r²SCAN": {"valence_band_top_eV": 0.0, "conduction_band_bottom_eV": 2.33}, "HSE06": {"valence_band_top_eV": -0.56, "conduction_band_bottom_eV": 2.65}}, "host_static_permittivity_in_r²SCAN_principal_values": [9.6, 9.6, 10.6], "r²SCAN": {"moments_and_shares": "within VASP's atomic spheres", "by_charge": {"+4": {"nearest_atoms_Å": {"N": [2.07, 2.17, 2.18, 2.21, 2.22, 2.4], "Ga": [2.39, 2.39, 2.44]}, "largest_move_of_a_host_atom_Å": 0.94, "the_cell's_moment_μB": 0, "highest_filled_orbital": {"eV": -0.33, "percent_on_the_guest": 1}, "lowest_empty_orbital": {"eV": 1.14, "percent_on_the_guest": 45}}, "+2": {"nearest_atoms_Å": {"N": [1.81, 2.19, 2.19], "Ga": [2.29]}, "largest_move_of_a_host_atom_Å": 0.62, "the_cell's_moment_μB": 0, "highest_filled_orbital": {"eV": -0.16, "percent_on_the_guest": 19}, "lowest_empty_orbital": {"eV": 1.01, "percent_on_the_guest": 42}}, "+1": {"nearest_atoms_Å": {"N": [1.91, 2.1], "Ga": [2.22, 2.32]}, "largest_move_of_a_host_atom_Å": 0.75, "the_cell's_moment_μB": 1, "moment_on_the_guest_μB": 0.29, "highest_filled_orbital": {"eV": 0.3, "percent_on_the_guest": 38}, "lowest_empty_orbital": {"eV": 1.47, "percent_on_the_guest": 37}}, "0": {"nearest_atoms_Å": {"N": [2.03, 2.04, 2.51], "Ga": [2.17, 2.42, 2.42]}, "largest_move_of_a_host_atom_Å": 0.66, "the_cell's_moment_μB": 0, "highest_filled_orbital": {"eV": 0.88, "percent_on_the_guest": 39}, "lowest_empty_orbital": {"eV": 3.37, "percent_on_the_guest": 3}}}}, "HSE06": {"moments_and_shares": "Hirshfeld's and Voronoi's, in our DFT code", "by_charge": {"+4": {"nearest_atoms_Å": {"N": [2.06, 2.14, 2.15, 2.18, 2.19, 2.37], "Ga": [2.39, 2.39, 2.46]}, "largest_move_of_a_host_atom_Å": 0.94, "the_cell's_moment_μB": 0, "highest_filled_orbital": {"eV": -0.37, "percent_on_the_guest": 1}, "lowest_empty_orbital": {"eV": 2.16, "percent_on_the_guest": 36}}, "+2": {"nearest_atoms_Å": {"N": [1.79, 2.15, 2.15], "Ga": [2.3]}, "largest_move_of_a_host_atom_Å": 0.59, "the_cell's_moment_μB": 0, "highest_filled_orbital": {"eV": -0.17, "percent_on_the_guest": 14}, "lowest_empty_orbital": {"eV": 2.04, "percent_on_the_guest": 33}}, "+1": {"nearest_atoms_Å": {"N": [1.88, 2.07], "Ga": [2.22, 2.32]}, "largest_move_of_a_host_atom_Å": 0.7, "the_cell's_moment_μB": 1, "moment_on_the_guest_μB": 0.32, "highest_filled_orbital": {"eV": 0.36, "percent_on_the_guest": 30}, "lowest_empty_orbital": {"eV": 2.51, "percent_on_the_guest": 28}}, "0": {"nearest_atoms_Å": {"N": [2.02, 2.02, 2.49], "Ga": [2.17, 2.43, 2.43]}, "largest_move_of_a_host_atom_Å": 0.65, "the_cell's_moment_μB": 0, "highest_filled_orbital": {"eV": 0.86, "percent_on_the_guest": 28}, "lowest_empty_orbital": {"eV": 4.26, "percent_on_the_guest": 2}}}}, "DD-RSH-CAM": {"moments_and_shares": "Hirshfeld's and Voronoi's, in our DFT code", "by_charge": {"+4": {"nearest_atoms_Å": {"N": [2.05, 2.13, 2.14, 2.17, 2.18, 2.37], "Ga": [2.39, 2.39, 2.46]}, "largest_move_of_a_host_atom_Å": 0.94, "the_cell's_moment_μB": 0, "highest_filled_orbital": {"eV": -0.39, "percent_on_the_guest": 1}, "lowest_empty_orbital": {"eV": 2.83, "percent_on_the_guest": 36}}, "+2": {"nearest_atoms_Å": {"N": [1.79, 2.15, 2.15], "Ga": [2.3]}, "largest_move_of_a_host_atom_Å": 0.59, "the_cell's_moment_μB": 0, "highest_filled_orbital": {"eV": -0.16, "percent_on_the_guest": 15}, "lowest_empty_orbital": {"eV": 2.72, "percent_on_the_guest": 33}}, "+1": {"nearest_atoms_Å": {"N": [1.89, 2.08], "Ga": [2.22, 2.32]}, "largest_move_of_a_host_atom_Å": 0.71, "the_cell's_moment_μB": 1, "moment_on_the_guest_μB": 0.29, "highest_filled_orbital": {"eV": 0.33, "percent_on_the_guest": 28}, "lowest_empty_orbital": {"eV": 3.29, "percent_on_the_guest": 26}}, "0": {"nearest_atoms_Å": {"N": [2.02, 2.02, 2.49], "Ga": [2.18, 2.43, 2.43]}, "largest_move_of_a_host_atom_Å": 0.66, "the_cell's_moment_μB": 0, "highest_filled_orbital": {"eV": 0.85, "percent_on_the_guest": 27}, "lowest_empty_orbital": {"eV": 4.8, "percent_on_the_guest": 2}}}}}, "structure": {"host": {"relaxed_in": "r²SCAN", "relaxed_by": "our DFT code", "cell": {"a": 3.184, "c": 5.184}, "sites": [["Ga", "2b", "1/3", "2/3", 0], ["N", "2b", "1/3", "2/3", 0.3768]], "starting_structure": "a calculated one from the Materials Project"}, "defect_in_r²SCAN": {"supercell_vectors_Å": [[9.552, 0.0, 0.0], [4.776, 8.272, 0.0], [0.0, 0.0, 10.369]], "the_16_nearest_atoms_from_the_guest_by_charge_Å": {"+4": [["N", 0.01, 1.52, 1.41], ["N", -1.52, -1.04, 1.15], ["N", 1.53, -1.05, 1.16], ["N", -1.6, 0.66, -1.37], ["N", 1.61, 0.67, -1.37], ["Ga", -1.8, -1.3, -0.89], ["Ga", 1.81, -1.29, -0.88], ["N", 0.0, -1.98, -1.35], ["Ga", 0.01, 1.78, -1.67], ["Ga", -1.69, 0.78, 2.03], ["Ga", 1.7, 0.77, 2.03], ["Ga", 0.0, -2.12, 1.92], ["Ga", -3.2, 1.65, -0.7], ["Ga", 3.21, 1.65, -0.7], ["N", -3.19, 1.64, 1.23], ["N", 3.2, 1.64, 1.23]], "+2": [["N", -0.1, 1.79, -0.24], ["N", -1.55, -1.54, 0.12], ["N", 1.56, -1.53, 0.11], ["Ga", 2.01, 0.27, 1.07], ["Ga", -2.02, 0.26, 1.07], ["Ga", 0.0, 1.44, -2.18], ["Ga", 0.01, -2.55, 0.88], ["Ga", 1.6, -1.45, -1.89], ["Ga", -1.59, -1.45, -1.9], ["N", 1.6, 0.41, -2.51], ["N", -1.6, 0.4, -2.52], ["N", -1.64, 0.38, 2.88], ["N", 1.65, 0.38, 2.88], ["N", 0.0, -2.38, -2.45], ["Ga", -0.02, 3.32, 0.83], ["N", 3.22, 1.31, 0.13]], "+1": [["N", -0.71, 1.76, -0.16], ["N", 1.43, -1.54, 0.13], ["Ga", 1.89, 0.37, 1.11], ["Ga", -2.08, 0.33, 0.97], ["N", -1.87, -1.53, 0.15], ["Ga", -0.24, 1.43, -2.06], ["Ga", -0.22, -2.44, 0.86], ["Ga", 1.42, -1.42, -1.87], ["N", 1.42, 0.45, -2.49], ["Ga", -1.8, -1.43, -1.83], ["N", -1.81, 0.4, -2.51], ["N", 1.49, 0.41, 2.93], ["N", -0.19, -2.35, -2.43], ["N", -1.81, 0.41, 2.84], ["Ga", -0.26, 3.28, 0.84], ["N", 3.12, 1.37, 0.15]], "0": [["N", -0.88, 1.83, -0.06], ["N", 1.15, -1.68, -0.06], ["Ga", 1.6, 0.92, 1.14], ["Ga", -2.19, 0.66, 0.81], ["Ga", -0.52, -2.23, 0.81], ["N", -2.17, -1.25, 0.09], ["Ga", 1.16, -1.24, -1.95], ["Ga", -0.5, 1.63, -1.95], ["N", 1.16, 0.67, -2.53], ["Ga", -2.06, -1.19, -1.86], ["N", 1.24, 0.72, 2.94], ["N", -2.08, 0.64, -2.53], ["N", -0.48, -2.12, -2.53], ["N", 2.9, 1.67, 0.11], ["N", -2.05, 0.66, 2.74], ["N", -0.45, -2.1, 2.74]]}}}, "notes": {"on all the methods": ["Charges from +4 to 0 were calculated, in a supercell of 72 atoms whose images lie 9.6 Å apart. There, at one mean-value k-point, away from Γ, VASP relaxed 88 defect structures with PBEsol, and then, with r²SCAN, the best at each charge that the defect held. A relaxation stops, often at its first step in the second functional, once it is predicted to gain under 4 meV more in the first or 8 meV in the second (16 after its first step), and that gain is counted. One that runs out of steps may have up to 50 meV left. The size correction (after Kumagai and Oba) uses a static permittivity of 9.6 to 10.6 by axis. Of the structures in PBEsol, 60 began from random places, at charges of +4, +3, +2, +1 and 0. Where PBEsol left other forms near the best there, the lowest few were relaxed in r²SCAN too. Last, seven in PBEsol began from the best structure of a nearby charge. That stage, with its finds carried to nearby charges, lowered the first supercell's own state by 0.08 eV at +1. After all that, one more structure was supplied, since other runs of ours suggested a lower state or a further stable charge. At 0 there was one from a separate search of ours for the same defect, in r²SCAN and HSE06, whose moves of the atoms were copied from a wider supercell. That one was relaxed in r²SCAN in the first supercell and, if it was sound there, in the larger one, which decides. That lowered r²SCAN's own state by 0.34 eV at 0. No such find was supplied at other charges, whose changes in the larger supercell stay as they were.", "But for what was supplied, only its likeliest places and some random ones were calculated, so a lower one may have been missed.", "A guest that takes a host atom's site, and leaves that atom between the others, can count as this defect too, but the search often misses such forms. The values aren't compared with those of the two as separate defects, which may cost less.", "Only the nearest neighbours are listed, so longer bonds may be left out.", "Every value leaves out spin–orbit coupling, which in r²SCAN hardly changes the host's gap. It is strong in the 5d shell of Pt, so any level or spin that involves that shell is less sure.", "The host was relaxed with its symmetry kept. On a coarser k-mesh that both codes took, VASP's gap with the supercell's PAW files differs from our DFT code's in HSE06 by −0.009 eV (−0.3%), and in DD-RSH-CAM by −0.003 eV (−0.1%).", "DD-RSH-CAM's share of exact exchange comes from the electronic permittivity in r²SCAN, and wasn't made self-consistent. Fitted to the screening in the random-phase approximation on r²SCAN's bands, its inverse range is 1.44 Å⁻¹.", "The search can still miss a lower structure. In 91 settled defects of a random sample, twelve further random starting structures at each charge that they held lowered the least energy at some Fermi level by over 0.1 eV in 11, in r²SCAN's first supercell. The median of those falls was 0.4 eV (17% of the gap), and the largest 1.9 eV. Counting unstable charges too, 27 of 424 states fell by over 0.1 eV. This record's values include no such further random structures.", "At a charge of +1, the stage with random starts replaced the search's earlier state, for a gain of under 0.5 eV. That earlier state didn't go on to any larger supercell or hybrid, where it could be the lower. ", "To scale any error here, 0.1 eV is 3.1% of this crystal's gap in HSE06. The tests and other runs of ours that the methods' notes cite mostly used earlier builds of the programs."], "on r²SCAN": ["Aligned by the mean electrostatic potential, HSE06's valence-band top lies 0.56 eV below r²SCAN's, and its conduction-band bottom 0.32 eV above r²SCAN's, whose gap is 2.33 eV with the supercell's settings. Unless it is said below, a deep level stays put while those edges move, so its depth changes by that edge's shift.", "With r²SCAN, VASP also relaxed the states that are stable or nearly so in a larger supercell, of 140 atoms whose images lie 12.2 Å apart, and corrected them likewise. That changed their energies by −0.13 eV at +4, −0.02 eV at +3, −0.15 eV at +2, −0.19 eV at +1 and −0.34 eV at 0. The results include those changes, while the structures and the relaxation that follows a capture are the first cell's. Any other charge takes the change of the nearest one that was repeated. Counting from the valence-band top, the first cell alone gave (+4/+2) at 0.07 eV; (+2/+1) at 0.81 eV; (+1/0) at 1.36 eV. A still larger cell might move (+1/0) and the formation energy by up to as much again, either way.", "The level (+4/+2) takes more than one electron at once (negative U), and there the charge +3 lies 0.17 eV higher.", "At a charge of +4, it has 6 N at 2.07 to 2.40 Å and 3 Ga at 2.39 to 2.44 Å, and one Ga atom has moved 0.9 Å away from it. At a charge of +2, it has 3 N at 1.81 to 2.19 Å. At a charge of +1, with one unpaired electron and 77% of the atoms' spin on one N and one Pt, it has 2 N at 1.91 to 2.10 Å and 2 Ga at 2.22 to 2.32 Å, and one N atom has moved 0.8 Å away from it. At a charge of 0, it has 2 N at 2.04 Å and 3 Ga at 2.17 to 2.42 Å.", "From its element at 0 K, whatever else that would form, it costs 1.36 eV less.", "At a charge of +1 the defect can capture an electron from the conduction-band bottom, which frees 2.00 eV. The atoms then move, by 6.5 amu^½ Å in mass-weighted distance, and give 0.90 eV to phonons, so the emission peaks at 1.10 eV. Of that relaxation, 0.18 eV is the correction for the cell's size, mostly for the ions' polarisation beyond it. The motion and its forces are only those within the cell. By the forces that set off that motion, the phonons' mean energy is 49 meV. That makes the band 0.49 eV wide at half its height in the cold, and 0.58 eV at 300 K. The two states' parabolas cross 0.33 eV up, which is the classical barrier to capture without light. Any error in HSE06's gap passes into these energies. Stiff modes rule the phonons' mean energy, and far softer ones the atoms' motion, so that Huang–Rhys factor can't be trusted. This isn't the light of a transition within Pt's own d or f shells, which wasn't calculated. In our tests of an earlier version of this method in GaN, emission peaks were 0.15 to 0.9 eV too low, or 4 to 26% of its gap.", "Where Pt has a partly filled d or f shell, its levels are less sure, since r²SCAN misplaces such a shell. No run was made at a negative charge, since the search stops where PBEsol shows no level of the defect's own for more electrons, so such a state isn't ruled out. That near the valence-band top, and at so high a charge, (+4/+2) may not lie in the gap at all, given the error of the correction for the cell's size.", "N₂ is taken as no richer than at 1000 K and 1 bar, and all else is at 0 K.", "The size correction reaches 4.1 eV in the first supercell, so the energy at a charge of +4 and +3 is less sure. The level (+4/+2) lies inside r²SCAN's own valence band, and would leave the gap if it moved with that edge to HSE06's. HSE06 often makes so wide a gap too narrow, by a few tenths of an eV or, in the widest, by over 2 eV, so levels may lie further from one edge or both than is given, and one just inside the true gap may be missed. The edges' error also passes into the formation energies of charged states, and of those with a shallow or localised carrier.", "The chemical potentials rest on energies at 0 K in r²SCAN, by our DFT code, of the elements, the host and any competing phases, each relaxed within its symmetry and searched for lower magnetic states in small cells. Those phases were picked from lists of known and predicted crystals by earlier calculations and learned potentials' estimates, so one may have been missed. Unmeasured cells that seem to be only the host with a little of the guest weren't counted."], "on HSE06": ["Our DFT code then relaxed the perfect cell and six of the defect's structures in HSE06, on the same lattice. The perfect cell's atoms hardly moved. The valence-band top and the gap of 3.21 eV are HSE06's by our DFT code for the crystal's own cell, whose atoms were relaxed likewise, but on a k-mesh and with its symmetry kept. That hardly changed the gap.", "At each structure's end our DFT code searched for a lower electronic state, with the net spin free. The atoms were held in that search, so it can miss a state that is lower only once they have moved. For the states that count it found none more than 0.03 eV lower.", "Last, this hybrid relaxed the defect straight from each supplied structure. At 0 that gave the state that counts, whose gain on relaxing is from there.", "With r²SCAN, VASP also relaxed the states that are stable or nearly so in a larger supercell, of 140 atoms whose images lie 12.2 Å apart, and corrected them likewise. That changed their energies by −0.13 eV at +4, −0.02 eV at +3, −0.15 eV at +2, −0.19 eV at +1 and −0.34 eV at 0. HSE06 wasn't run in that cell, and its energies at those charges are given the same changes. A still larger cell might move a level by up to as much again, either way. Any other charge takes the change of the nearest one that was repeated.", "As the Fermi level rises through the gap, the defect's charge goes from +4 to +2, then +1, then 0. (+4/+2) lies 0.06 eV above the valence-band top and 3.15 eV below the conduction-band bottom. It takes more than one electron at once (negative U), and there the charge +3 lies 0.15 eV higher. (+2/+1) lies 0.69 eV above the valence-band top and 2.52 eV below the conduction-band bottom. (+1/0) lies 1.15 eV above the valence-band top and 2.06 eV below the conduction-band bottom. No negative state was found to be stable in the gap.", "Counting from the valence-band top, the study from r²SCAN's energies, in the same gap, has (+4/+2) at 0.06 eV; (+2/+1) at 0.76 eV; (+1/0) at 1.21 eV.", "At a charge of +4, it has 6 N at 2.06 to 2.37 Å and 3 Ga at 2.39 to 2.46 Å, and one Ga atom has moved 0.9 Å away from it. At a charge of +2, it has 3 N at 1.79 to 2.15 Å. At a charge of +1, with one unpaired electron and 76% of the atoms' spin on one N and one Pt, it has 2 N at 1.88 to 2.07 Å and 1 Ga at 2.22 Å, and one N atom has moved 0.7 Å away from it. At a charge of 0, it has 2 N at 2.02 Å and 3 Ga at 2.17 to 2.43 Å.", "The defect's own relaxation in HSE06 gained 0.04 eV at +4, 0.03 eV at +3, 0.03 eV at +2, 0.04 eV at +1 and 0.22 eV at 0.", "At a charge of +1 the defect can capture an electron from the conduction-band bottom, which frees 2.06 eV. The atoms then move, by 6.4 amu^½ Å in mass-weighted distance, and give 1.02 eV to phonons, so the emission peaks at 1.05 eV. Of that relaxation, 0.19 eV is the correction for the cell's size, mostly for the ions' polarisation beyond it. The motion and its forces are only those within the cell. By the forces that set off that motion, the phonons' mean energy is 53 meV. That makes the band 0.55 eV wide at half its height in the cold, and 0.62 eV at 300 K. The two states' parabolas cross 0.27 eV up, which is the classical barrier to capture without light. Any error in HSE06's gap passes into these energies. Stiff modes rule the phonons' mean energy, and far softer ones the atoms' motion, so that Huang–Rhys factor can't be trusted. This isn't the light of a transition within Pt's own d or f shells, which wasn't calculated. This hybrid's light, as it's calculated here, wasn't checked against measurement.", "Where Pt has a partly filled d or f shell, its levels are less sure, since its starting structures and spins come mostly from semilocal functionals, and a hybrid too can misplace such a shell. No run was made at a negative charge, since the search stops where PBEsol shows no level of the defect's own for more electrons, so such a state isn't ruled out. That near the valence-band top, and at so high a charge, (+4/+2) may not lie in the gap at all, given the error of the correction for the cell's size.", "HSE06 often makes so wide a gap too narrow, by a few tenths of an eV or, in the widest, by over 2 eV, so levels may lie further from one edge or both than is given, and one just inside the true gap may be missed.", "The search can miss holes that are trapped on separate anions, and the hybrid was given a further start for them only where its notes say so, on one choice of atoms. So a state with several holes may lie lower than any here, by some tenths of an eV or more, which would move or add levels on the valence band's side."], "on DD-RSH-CAM": ["Our DFT code then relaxed the perfect cell and six of the defect's structures in DD-RSH-CAM, on the same lattice. The perfect cell's atoms hardly moved. The valence-band top and the gap of 3.63 eV are DD-RSH-CAM's by our DFT code for the crystal's own cell, whose atoms were relaxed likewise, but on a k-mesh and with its symmetry kept. That hardly changed the gap. DD-RSH-CAM's share of exact exchange falls from 100% at short range to 18% at long range, which is the inverse of the crystal's electronic permittivity, and is half way between at 0.3 Å.", "At each structure's end our DFT code searched for a lower electronic state, with the net spin free. The atoms were held in that search, so it can miss a state that is lower only once they have moved. For the states that count it found none more than 0.03 eV lower.", "Last, this hybrid relaxed the defect straight from each supplied structure. At 0 that gave the state that counts, whose gain on relaxing is from there.", "With r²SCAN, VASP also relaxed the states that are stable or nearly so in a larger supercell, of 140 atoms whose images lie 12.2 Å apart, and corrected them likewise. That changed their energies by −0.13 eV at +4, −0.02 eV at +3, −0.15 eV at +2, −0.19 eV at +1 and −0.34 eV at 0. DD-RSH-CAM wasn't run in that cell, and its energies at those charges are given the same changes. A still larger cell might move a level by up to as much again, either way. Any other charge takes the change of the nearest one that was repeated.", "As the Fermi level rises through the gap, the defect's charge goes from +4 to +2, then +1, then 0. (+4/+2) lies 0.48 eV above the valence-band top and 3.16 eV below the conduction-band bottom. It takes more than one electron at once, but there the charge +3 lies 0.01 eV higher, so near that a negative U isn't shown. (+2/+1) lies 0.92 eV above the valence-band top and 2.71 eV below the conduction-band bottom. (+1/0) lies 1.54 eV above the valence-band top and 2.09 eV below the conduction-band bottom. No negative state was found to be stable in the gap.", "Counting from the valence-band top, the study from r²SCAN's energies, in HSE06's gap of 3.2 eV, has (+4/+2) at 0.06 eV; (+2/+1) at 0.76 eV; (+1/0) at 1.21 eV. That puts (+4/+2) 3.15 eV, (+2/+1) 2.45 eV and (+1/0) 2.00 eV below HSE06's conduction-band bottom.", "At a charge of +4, it has 6 N at 2.05 to 2.37 Å and 3 Ga at 2.39 to 2.46 Å, and one Ga atom has moved 0.9 Å away from it. At a charge of +2, it has 3 N at 1.79 to 2.15 Å. At a charge of +1, with one unpaired electron and 78% of the atoms' spin on one N and one Pt, it has 2 N at 1.89 to 2.08 Å and 1 Ga at 2.22 Å, and one N atom has moved 0.7 Å away from it. At a charge of 0, it has 2 N at 2.02 Å and 3 Ga at 2.18 to 2.43 Å.", "The defect's own relaxation in DD-RSH-CAM gained 0.06 eV at +4, 0.04 eV at +3, 0.04 eV at +2, 0.04 eV at +1 and 0.23 eV at 0.", "At a charge of +1 the defect can capture an electron from the conduction-band bottom, which frees 2.09 eV. The atoms then move, by 6.5 amu^½ Å in mass-weighted distance, and give 1.03 eV to phonons, so the emission peaks at 1.06 eV. Of that relaxation, 0.19 eV is the correction for the cell's size, mostly for the ions' polarisation beyond it. The motion and its forces are only those within the cell. By the forces that set off that motion, the phonons' mean energy is 53 meV. That makes the band 0.55 eV wide at half its height in the cold, and 0.63 eV at 300 K. The two states' parabolas cross 0.27 eV up, which is the classical barrier to capture without light. Any error in DD-RSH-CAM's gap passes into these energies. Stiff modes rule the phonons' mean energy, and far softer ones the atoms' motion, so that Huang–Rhys factor can't be trusted. This isn't the light of a transition within Pt's own d or f shells, which wasn't calculated. This hybrid's light, as it's calculated here, wasn't checked against measurement.", "Where Pt has a partly filled d or f shell, its levels are less sure, since its starting structures and spins come mostly from semilocal functionals, and a hybrid too can misplace such a shell. No run was made at a negative charge, since the search stops where PBEsol shows no level of the defect's own for more electrons, so such a state isn't ruled out.", "The search can miss holes that are trapped on separate anions, and the hybrid was given a further start for them only where its notes say so, on one choice of atoms. So a state with several holes may lie lower than any here, by some tenths of an eV or more, which would move or add levels on the valence band's side."]}, "run_times": ["HSE06 single point, with a search for lower states, in our DFT code (72 atoms): 183 s on 8 vCPUs (AMD EPYC).", "HSE06 relaxation, with a search for lower states, in our DFT code, 2 runs (72 to 73 atoms): 93 to 353 s each on 8 vCPUs (AMD EPYC).", "HSE06 band edges of the host in our DFT code (4 atoms): 6 s on 16 vCPUs (AMD EPYC).", "HSE06 relaxation of the host's own cell in our DFT code (4 atoms): 14 s on 8 vCPUs (Intel Xeon).", "HSE06 band edges of the host in our DFT code (4 atoms): 13 s on 8 vCPUs (AMD EPYC).", "HSE06 relaxation, with a search for lower states, in our DFT code, 5 runs (73 atoms): 14 to 22 s each on one H200.", "DD-RSH-CAM single point, with a search for lower states, in our DFT code (72 atoms): 326 s on 8 vCPUs (AMD EPYC).", "DD-RSH-CAM relaxation, with a search for lower states, in our DFT code, 2 runs (72 to 73 atoms): 157 to 1,561 s each on 8 vCPUs (AMD EPYC, Intel Xeon).", "DD-RSH-CAM band edges of the host in our DFT code (4 atoms): 7 s on 16 vCPUs (AMD EPYC).", "DD-RSH-CAM relaxation of the host's own cell in our DFT code (4 atoms): 15 s on 8 vCPUs (AMD EPYC).", "DD-RSH-CAM band edges of the host in our DFT code (4 atoms): 21 s on 8 vCPUs (Intel Xeon).", "DD-RSH-CAM relaxation, with a search for lower states, in our DFT code, 5 runs (73 atoms): 23 to 54 s each on one H200.", "HSE06 single point, with a search for lower states, in our DFT code (73 atoms): 12 s on one H200.", "DD-RSH-CAM single point, with a search for lower states, in our DFT code (73 atoms): 13 s on one H200.", "HSE06 single point of a reference in our DFT code (1 atoms): 16 s on 8 vCPUs (AMD EPYC).", "r²SCAN single point, with a search for lower states, in our DFT code, 5 runs (72 to 73 atoms): 51 to 161 s each on 8 vCPUs (AMD EPYC, Intel Xeon).", "r²SCAN single point of a reference in our DFT code (1 atoms): 3 s on 8 vCPUs (AMD EPYC).", "G₀W₀ of the host in our DFT code (4 atoms): 25 s on 16 vCPUs (Intel Xeon).", "G₀W₀ of a doped supercell in our DFT code, 2 runs (73 atoms): 41 to 160 s each on 16 vCPUs (AMD EPYC)."]}